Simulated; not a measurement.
{"formula": "Zn3(HPO4)(SeO3)2·H2O", "space_group": "P-1", "property": "elastic stiffness", "method": {"name": "r²SCAN, from the stresses under strains of about 1% with the atoms relaxed, at 0 K", "program": "dft", "known_error": "In our tests of r²SCAN on semiconductors and insulators without moments, the bulk modulus was typically 6% from the measured one (167 crystals), and the shear modulus 4%, mostly too high (57)."}, "notes": ["The constants are the independent ones, in Voigt's notation, with x along a and y in the plane of a and b.", "The first three moduli are a polycrystal's, as Hill's means of Reuss's and Voigt's bounds, and they give the sound speeds and the Debye temperature. The hydrostatic bulk modulus is a single crystal's, in the limit of zero pressure. The minimum conductivity is Cahill's estimate of what vibrations alone would carry in the same solid fully disordered, at high temperature, and isn't the crystal's.", "An elastically stable crystal can still have unstable vibrations.", "The remaining notes are on the crystal's structure and ground state.", "The gap in r²SCAN is typically 20 to 30% too narrow, by our tests."], "values": {"bulk_modulus_GPa": 59.1, "shear_modulus_GPa": 25.0, "young_modulus_GPa": 65.7, "poisson_ratio": 0.31, "elastically_stable": true, "elastic_constants_GPa": {"C11": 86.4, "C12": 46.7, "C13": 41.7, "C22": 99.7, "C23": 45.2, "C33": 86.0, "C44": 25.5, "C55": 25.9, "C66": 32.0, "C14": -1.5, "C15": -2.5, "C16": 2.2, "C24": -9.3, "C25": -2.4, "C26": 0.4, "C34": -2.6, "C35": -7.2, "C36": -2.5, "C45": 2.7, "C46": 0.6, "C56": -6.8}, "density_g_per_cm3": 4.05, "hydrostatic_bulk_modulus_GPa": 58.2, "bulk_modulus_bounds_GPa": [58.2, 59.9], "shear_modulus_bounds_GPa": [24.1, 25.9], "universal_anisotropy_index": 0.41, "bulk_over_shear_modulus": 2.36, "young_moduli_along_x_y_z_GPa": [57.6, 64.1, 56.9], "linear_compressibilities_along_x_y_z_per_TPa": [6.05, 4.45, 6.67], "longitudinal_sound_speed_km_per_s": 4.78, "transverse_sound_speed_km_per_s": 2.49, "mean_sound_speed_km_per_s": 2.78, "debye_temperature_K": 366, "minimum_lattice_thermal_conductivity_W_per_m_K": 1.1}, "structure": {"cell": {"a": 7.856, "b": 8.049, "c": 8.827, "alpha": 66.28, "beta": 68.69, "gamma": 69.78}, "sites": [["Zn", "1a", 0, 0, 0], ["Zn", "1h", 0.5, 0.5, 0.5], ["Zn", "2i", 0.0296, 0.6649, 0.805], ["Zn", "2i", 0.1719, 0.3056, 0.5836], ["H", "2i", 0.1267, 0.9652, 0.3011], ["H", "2i", 0.1857, 0.0534, 0.4008], ["H", "2i", 0.414, 0.8911, 1.0254], ["P", "2i", 0.3165, 0.2451, 0.8868], ["Se", "2i", 0.214, 0.5683, 0.2175], ["Se", "2i", 0.3406, 0.8431, 0.6905], ["O", "2i", 0.0454, 0.44, 0.3299], ["O", "2i", 0.0604, 0.7769, 0.2354], ["O", "2i", 0.1442, 0.0793, 0.2995], ["O", "2i", 0.1452, 0.8217, 0.865], ["O", "2i", 0.1587, 0.3943, 0.9537], ["O", "2i", 0.264, 0.0571, 0.9588], ["O", "2i", 0.2729, 0.0568, 0.5511], ["O", "2i", 0.2959, 0.7026, 0.6145], ["O", "2i", 0.3098, 0.4908, 0.3855], ["O", "2i", 0.3632, 0.3063, 0.6898], ["O", "2i", 0.4927, 0.2319, 0.9386]], "relaxed_in": "r²SCAN", "starting_structure": "a measured one from the Crystallography Open Database"}, "ground_state": {"method": "r²SCAN", "program": "dft", "energy_above_hull_meV_per_atom": 0, "magnetic_order": "none"}, "run_times": {"this_property": ["r²SCAN relaxation in a fixed cell for the elastic constants, 13 runs (40 atoms, 48 k-points): from 45 s to 2.4 min (both of those: 7 steps) on 16 vCPUs, summing to 21 min."]}}